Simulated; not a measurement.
{"formula": "Ba2Au5Bi3", "space_group": "Ibam", "property": "Bader charges", "method": {"name": "r²SCAN+rVV10, with Bader's analysis of the density", "program": "our DFT code", "known_error": "In our tests on over 100 crystals, our DFT code's and VASP's mean charges of an element differed by 0.01 e in the median, and by about 0.3 e at most, in perchlorates, where our DFT code's match a calculation with all the electrons."}, "notes": ["Sites are numbered by element in the order of the structure's list, and are given only where an element's atoms differ by 0.05 e or more.", "A Bader charge is not an oxidation state: in a salt it's usually smaller, and in an alloy it also counts how the atoms share the space.", "Our own script averages the atoms' charges, and gives any maximum of the density on a bond between two like atoms of a non-metal or metalloid to those atoms.", "Electrons between the atoms, as in an electride, count as an atom's unless the density has a maximum there.", "The values leave out spin–orbit coupling."], "structure": {"cell": {"a": 11.403, "b": 13.701, "c": 6.977}, "sites": [["Ba", "8j", 0.2344, 0.1273, 0], ["Au", "4a", 0, 0, 0.25], ["Au", "8g", 0, 0.2735, 0.25], ["Au", "8j", 0.1454, 0.3781, 0], ["Bi", "4b", 0.5, 0, 0.25], ["Bi", "8j", 0.1147, 0.8648, 0]], "relaxed_in": "r²SCAN+rVV10", "starting_structure": "a calculated one from the Alexandria database"}, "values": {"mean_charges_e": {"Ba": 1.36, "Au": -0.64, "Bi": 0.16}, "charges_of_unlike_sites_e": {"Au1": -0.72, "Au2": -0.54, "Au3": -0.7, "Bi1": 0.2, "Bi2": 0.14}, "mean_basin_volumes_Å3": {"Ba": 27.7, "Au": 26.7, "Bi": 27.8}}, "ground_state": {"method": "r²SCAN+rVV10", "program": "our DFT code", "energy_above_hull_meV_per_atom": 47, "magnetic_order": "none"}, "run_times": {"this_property": ["Our DFT code, r²SCAN+rVV10 single point with Bader charges (20 atoms, 192 k-points): 52 s on 16 vCPUs (Intel Xeon)."]}}